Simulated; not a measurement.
{"formula": "Ca4Bi2Te", "space_group": "I-42d", "property": "electronic permittivity and Born charges", "method": {"name": "HSE06 perturbation theory, with the ions held, on the structure from r²SCAN+rVV10", "program": "dft", "known_error": "In our tests of HSE06 on 19 crystals without moments, the electronic permittivity was typically 2% from the measured one, and at worst 35% too low."}, "notes": ["The indices and the reflectance, at normal incidence, hold well below the gap and above the vibrations, and the polarisability is by Clausius and Mossotti's relation. A single permittivity is a mean over directions, and the single index and the reflectance follow from the mean electronic permittivity. The principal indices are listed lowest first, and the birefringence is their spread.", "Tensors have x along a and y in the plane of a and b, and a Born tensor is that of the atom at its site's listed position, with a row for each direction of the field.", "The structure's stability wasn't tested in HSE06.", "The values leave out spin–orbit coupling.", "The remaining notes are on the crystal's structure and ground state.", "Without spin–orbit coupling, the gap in r²SCAN+rVV10 of a compound of Pb, Bi or Po can be far wider than the real one, as it is in PbTe and Bi₂Te₃.", "With spin–orbit coupling a gap in r²SCAN+rVV10 is usually too narrow, so it needn't be nearer the real one than the gap without."], "caution": "Some of these results are doubtful; see the notes after them.", "structure": {"cell": {"a": 9.551, "c": 9.551}, "sites": [["Ca", "16e", 0.0746, 0.1758, 0.3061], ["Bi", "8d", 0.369, 0.25, 0.125], ["Te", "4a", 0, 0, 0]], "relaxed_in": "r²SCAN+rVV10", "starting_structure": "a guess, made by putting other elements into another crystal's structure, and relaxing or resizing it with learned potentials"}, "values": {"electronic_permittivity": 9.49, "refractive_index": 3.08, "principal_refractive_indices": [3.076, 3.076, 3.088], "birefringence": 0.013, "reflectance_below_the_gap": 0.26, "electronic_polarisability_Å3_per_formula_unit": 38.4, "electronic_permittivity_tensor": [[9.46, 0, 0], [0, 9.46, 0], [0, 0, 9.54]], "born_charges_e": [{"site": "Ca", "mean": 2.26, "tensor": [[2.34, -0.23, -0.24], [-0.16, 2.15, 0.11], [-0.19, 0.11, 2.28]]}, {"site": "Bi", "mean": -3.04, "tensor": [[-2.99, 0, 0], [0, -3.07, 0.15], [0, 0.06, -3.06]]}, {"site": "Te", "mean": -2.94, "tensor": [[-2.91, -0.11, 0], [0.11, -2.91, 0], [0, 0, -3.0]]}]}, "ground_state": {"method": "r²SCAN+rVV10", "program": "dft", "energy_above_hull_meV_per_atom": 0, "magnetic_order": "none"}, "notes_on_the_results": {"notes": ["Those differ slightly, which adds to the error of any difference between the runs, and can by itself fail a check.", "The field's first k-mesh was too coarse, so HSE06's response is from a finer one.", "Where the gap without exact exchange is narrow or closed, as it is here, HSE06's electronic permittivity can be far off."]}, "run_times": {"this_property": ["HSE06 single point (14 atoms, 16 k-points): 26 s on 16 vCPUs (AMD EPYC).", "HSE06 DFPT permittivity and Born charges with their ground state (14 atoms, 16 k-points): 11 min on 32 vCPUs (AMD EPYC).", "r²SCAN DFPT permittivity and Born charges with their ground state (14 atoms, 16 k-points): 62 s on 16 vCPUs (AMD EPYC).", "r²SCAN DFPT permittivity and Born charges with their ground state (14 atoms, 32 k-points, further k-points of its own for the field's response): 18 s on 16 vCPUs (AMD EPYC).", "HSE06 DFPT permittivity and Born charges with their ground state (14 atoms, 45 k-points, further k-points of its own for the field's response): 4.8 min on 32 vCPUs (AMD EPYC).", "Together these used 8.7 vCPU-hours."]}}